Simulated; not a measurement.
{"formula": "SrMg2Si2", "space_group": "P2_1/m", "property": "electric field gradients and quadrupole couplings", "method": {"name": "r²SCAN", "program": "dft", "known_error": "In our tests on 74 crystals, 83 quadrupole couplings of various elements lay typically 10% from the measured ones, and within 25% four times in five, though small ones can be far off."}, "notes": ["The gradients are for atoms at rest. Vzz is the tensor's principal value of largest size. A coupling is the size of eQVzz/h, for the isotope's tabulated quadrupole moment Q (Stone, IAEA, INDC(NDS)-0833, 2021). A site's number counts its element's sites in the structure's order."], "caution": "Some of these results are doubtful; see the notes after them.", "structure": {"cell": {"a": 4.652, "b": 4.362, "c": 11.305, "beta": 94.56}, "sites": [["Sr", "2e", 0.1957, 0.25, 0.2546], ["Mg", "2e", 0.3405, 0.25, 0.8776], ["Mg", "2e", 0.749, 0.25, 0.5007], ["Si", "2e", 0.2766, 0.25, 0.641], ["Si", "2e", 0.8602, 0.25, 0.9902]], "relaxed_in": "r²SCAN", "starting_structure": "a calculated one from the Alexandria database"}, "values": {"sites": {"Sr": {"Vzz_1e21_V_per_m2": 3.26, "asymmetry": 0.03, "isotope": "87Sr", "quadrupole_coupling_size_MHz": 24.1, "highest_NQR_line_MHz": 4.01}, "Mg1": {"Vzz_1e21_V_per_m2": 1.7, "asymmetry": 0.13, "Vzz_axis": "along b", "isotope": "25Mg", "quadrupole_coupling_size_MHz": 8.18, "highest_NQR_line_MHz": 2.44}, "Mg2": {"Vzz_1e21_V_per_m2": 0.36, "asymmetry": 0.08, "Vzz_axis": "along a", "isotope": "25Mg", "quadrupole_coupling_size_MHz": 1.75, "highest_NQR_line_MHz": 0.525}, "Si1": {"Vzz_1e21_V_per_m2": 0.57, "asymmetry": 0.7}, "Si2": {"Vzz_1e21_V_per_m2": 4.53, "asymmetry": 0.72}}}, "ground_state": {"method": "r²SCAN", "program": "dft", "energy_above_hull_meV_per_atom": 44, "magnetic_order": "none"}, "notes_on_the_results": {"notes": ["At Sr, Si1 and Si2, a coarser mesh of k-points may change the gradient by up to a quarter, or by 0.04 × 10²¹ V/m² where it is small.", "The remaining notes are on the crystal's structure and ground state.", "The crystal lies 44 meV per atom above another structure of this formula, one built by analogy with a form of BaMg₂Si₂, in space group I4/mmm."]}, "run_times": {"this_property": ["r²SCAN single point with electric field gradients, 2 runs (10 atoms): 13 s (1,820 k-points) and 17 s (800 k-points) on 16 vCPUs."]}}